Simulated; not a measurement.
{"formula": "YScSe3", "space_group": "C2/m", "property": "point defect", "of": {"defect": "Mg on Sc's site", "site": ["Sc", "2d", 0, 0.5, 0.5]}, "method": {"name": "r²SCAN+rVV10 supercell at one k-point, searched from several starting structures in PBEsol, corrected for its size, and set against HSE06's band edges", "program": "VASP 6.6.1, with our DFT code for the band edges and the permittivity, and pydefect 0.10.1 for the correction", "known_error": "Twenty-four acceptors' levels were 0.26 eV from measured ones on average, and mostly too deep; formation energies were 0.5 eV off for Schottky and Frenkel pairs, nearly all in halides, and a like calculation of neutral oxygen vacancies was 0.8 eV off."}, "notes": ["Only the nearest neighbours are listed, so longer bonds may be left out."], "caution": "Some of these results are doubtful; see the notes after them.", "values": {"host_band_gap_eV": 1.44, "stable_charges": [0, -1], "transition_levels": [{"charges": "0/-1", "above_valence_band_eV": 0.01, "below_conduction_band_eV": 1.43, "kind": "shallow acceptor"}], "formation_energy_with_fermi_level_at_valence_band_top_eV": {"0": 0.92, "-1": 0.93}, "formation_energy_with_fermi_level_in_mid_gap_eV": 0.21, "growth_for_these_energies": {"favours_the_defect": "most", "chemical_potentials_from_elements_at_0_K_eV": {"Mg": -2.71, "Sc": -4.59}, "in_equilibrium_with": ["the phases into which the crystal would decompose, in its place", "solid Sc₂Se₃ from the Materials Project", "solid Y₂Se₃ from the Materials Project", "solid MgSe from the Materials Project", "solid Y₈Se₁₅ (structure by analogy)"]}}, "structure": {"cell": {"a": 6.822, "b": 12.063, "c": 6.68, "beta": 109.79}, "sites": [["Y", "4g", 0, 0.3318, 0], ["Sc", "2a", 0, 0, 0], ["Sc", "2d", 0, 0.5, 0.5], ["Se", "4i", 0.25, 0, 0.743], ["Se", "8j", 0.244, 0.156, 0.2535]], "relaxed_in": "r²SCAN+rVV10", "starting_structure": "a calculated one from the Alexandria database"}, "ground_state": {"method": "r²SCAN+rVV10", "program": "our DFT code", "energy_above_hull_meV_per_atom": 25, "magnetic_order": "none"}, "notes_on_the_results": {"notes": ["Charges from +1 to −1 were calculated, in a supercell of 50 atoms whose images lie 11.0 Å apart. There, at one mean-value k-point, away from Γ, VASP relaxed nine defect structures with PBEsol, and then, with r²SCAN+rVV10, the best at each charge that the defect held. A relaxation stops, often at its first step in the second functional, once it is predicted to gain under 4 meV more in the first or 8 meV in the second, and that gain is counted. One that runs out of steps may have up to 50 meV left. The size correction (after Kumagai and Oba) uses a static permittivity of 18 to 26 by axis. Of two sites it is on the one that is lowest at a charge of −1, by 0.12 eV in PBEsol. Its other charges were started only there, and on another site its levels may differ.", "Aligned by the mean electrostatic potential, HSE06's valence-band top lies 0.22 eV below r²SCAN+rVV10's, and its conduction-band bottom 0.23 eV above r²SCAN+rVV10's, whose gap is 0.99 eV with the supercell's settings. Unless it is said below, a deep level stays put while those edges move, so its depth changes by that edge's shift.", "The level (0/−1) is shallow: no deeper state of its hole was found by a search that began in PBEsol, and a hydrogen-like model with a calculated band mass of 0.42 free-electron masses binds it by roughly 0.013 eV.", "At a charge of −1, it has 6 Se at 2.73 to 2.77 Å, where Sc had 6 Se at 2.72 Å.", "These energies put the crystal 25 meV per atom above its competing phases of other formulas, which is within the functional's error, so it is taken as level with them, which narrows the chemical potentials' range or fixes them.", "With the Fermi level less than 0.51 eV below the conduction-band bottom its energy is below zero, so it would form until it had pushed the Fermi level back.", "The remaining notes are on the crystal's structure and ground state.", "At its size, the gap in r²SCAN+rVV10 is typically 20 to 40% too narrow, by our tests, and can be under half the real one."]}, "run_times": {"this_property": ["Our DFT code, r²SCAN single point, 2 runs (10 atoms): 8 s (36 k-points) and 21 s (180 k-points) on 4 vCPUs (AMD EPYC).", "Our DFT code, r²SCAN single point with band energies, 3 runs (10 atoms): from 12 s (80 k-points, bands at 4 k-points) to 25 s (36 k-points, bands at 68 k-points) on 4 vCPUs (AMD EPYC), summing to 50 s.", "Our DFT code, HSE06 single point (10 atoms, 4×4×4 k-mesh): 78 s on 16 vCPUs (AMD EPYC).", "Our DFT code, r²SCAN DFPT Γ-point phonons, permittivity and Born charges with their ground state (10 atoms, 4×4×4 k-mesh, further k-points of its own for the field's response): 65 s on 16 vCPUs (AMD EPYC).", "pydefect, finite-size charge corrections, 9 runs: 2 to 4 s each on 4 vCPUs, summing to 23 s.", "Its runs, timed or not, include those on the perfect crystal, and any on an element, but not those behind its hull of competing phases."]}}